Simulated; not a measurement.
{"formula": "MgZnTi2O6", "space_group": "R3", "property": "Bader charges", "method": {"name": "r²SCAN, with Bader's analysis of the density", "program": "our DFT code", "known_error": "In our tests on over 100 crystals, our DFT code's and VASP's mean charges of an element differed by 0.01 e in the median, and by about 0.3 e at most, in perchlorates, where our DFT code's match a calculation with all the electrons."}, "notes": ["A Bader charge is not an oxidation state: in a salt it's usually smaller, and in an alloy it also counts how the atoms share the space.", "Our own script averages the atoms' charges, and gives any maximum of the density on a bond between two like atoms of a non-metal or metalloid to those atoms.", "The remaining notes are on the crystal's structure and ground state.", "In a wide-gap oxide of Ti, V, Nb, Ta, Mo or W, the gap in r²SCAN is typically 0 to 15% below the measured edge of absorption, by our tests."], "structure": {"cell": {"a": 5.06, "c": 13.89}, "sites": [["Mg", "3a", 0, 0, 0], ["Zn", "3a", 0, 0, 0.2847], ["Ti", "3a", 0, 0, 0.4995], ["Ti", "3a", 0, 0, 0.7895], ["O", "9b", 0.0167, 0.6482, 0.0669], ["O", "9b", 0.0399, 0.3506, 0.5592]], "relaxed_in": "r²SCAN", "starting_structure": "a calculated one from the Materials Project"}, "values": {"mean_charges_e": {"Mg": 1.77, "Zn": 1.39, "Ti": 2.32, "O": -1.3}, "mean_basin_volumes_Å3": {"Mg": 4.7, "Zn": 8.9, "Ti": 6.9, "O": 12.5}}, "ground_state": {"method": "r²SCAN", "program": "our DFT code", "energy_above_hull_meV_per_atom": 4, "magnetic_order": "none"}, "run_times": {"this_property": ["Our DFT code, r²SCAN single point with Bader charges (10 atoms, 432 k-points): 17 s on 4 vCPUs (AMD EPYC)."]}}